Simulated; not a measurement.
{"fragment": "Ir(cyclo[C(CHCH3)CHCHCHCH])", "formula": "IrC7H8", "face": "IrAl(110)", "about": "Part of a network of reactions for the thermal atomic layer deposition of IrAl on itself. The slab was cut from the crystal at rev-vdW-DF2's lattice (a = 3.006 Å), and is 6.5 Å thick, with its lowest 50% of atoms held and Al and Ir outermost. In rev-vdW-DF2 it had the lowest surface energy, by only 1 to 3%, of 8 endings of 5 low-index faces that aren't polar, each in its smallest cell, at chemical potentials midway between those of the film's equilibria with its two neighbouring solids. In rev-vdW-DF2's tests of this slab with Cl, CO and an adatom, a finer k-mesh than the energies' moved an energy of adsorption by up to 0.04 eV (2.2%), a wider cell (where the site was the same) by 0.02 eV (1.0%), and more held layers by 0.08 eV (4.1%), where the percentages are of those energies' mean size.", "method": "Plane-wave PAW DFT. rev-vdW-DF2 made the structures and vibrations, from starts that learned potentials proposed, and r²SCAN+rVV10, optB88-vdW and RPBE are single points on those structures. optB88-vdW is close kin to rev-vdW-DF2, so their agreement shows little, and RPBE has no dispersion, so it binds large fragments too weakly. A star marks what is adsorbed. Each fragment is alone in its cell on a clean face, where a film that grows is crowded and rough. Energies are electronic, with no zero-point energy unless they say so. The slab is Al32Ir32, with its lowest 32 atoms held, in a cell of 1.02 nm² by 25 Å, with a dipole correction. Its k-mesh is 2×2 shifted for structures and 3×3 for energies, which are extrapolated from a Gaussian smearing of 0.2 eV. Each energy had a search for lower electronic states. rev-vdW-DF2's also tested for a magnet, and the other methods have spin only where it found one. Free molecules and solids were relaxed in rev-vdW-DF2 too, in cells and meshes of their own, and each method has one cutoff for them and the slab. Atoms count as bonded within 1.22 times the sum of their covalent radii plus 0.1 Å, and hollows of different stacking aren't told apart. Wavenumbers are with the slab held still, so by the reduced mass the stretch of a bond to one of its atoms is too low, by up to about half where that atom is much the lighter.", "search": "The learned potential PET-MAD relaxed 112 starts, which were made by docking it at random sites. It then tried 96 changes to the lowest. Another learned potential relaxed 144 more starts. DFT relaxed 6 of the proposed structures. Its state came from none of those searches' starts, but from a second search or a saddle's descent.", "known_errors": ["Against 9 binding energies of H, O and small molecules on Ru, Rh and Ir, derived from measurements, the mean absolute error was 0.33 eV (29% of the mean size) in rev-vdW-DF2, 0.49 (43%) in r²SCAN+rVV10, 0.33 (29%) in optB88-vdW and 0.29 (25%) in RPBE. In rev-vdW-DF2, all of them were too strong. RPBE's error is mostly that of NH₃ and two alkanes, which it binds too weakly or not at all. In rev-vdW-DF2, 7 differences between them of over 0.2 eV (0.61 on average) were 25% off, and 100% had the right sign. So rev-vdW-DF2 missed our pass mark (0.2 eV and 25%, with differences under 50% off and 85% right in sign). Trends between faces are barely tested. No measured case had a halogen, a precursor or a large ligand, or was on Mo or a compound.", "In all 26 whole reactions that were checked against tabulated enthalpies (of metal halides, carbonyls and RuO₄), all four methods put the way from the gaseous precursor to the film too far uphill, by a mean 1.6 to 1.9 eV a molecule (47% to 57% of the mean size). Their spread doesn't show this error, and how it's shared among the steps is unknown.", "A random 75 early fragments were searched again, about three times as hard and from another seed. In rev-vdW-DF2 that found a state over 0.1 eV lower (3% of a mean formation energy) in 6 of them, by at most 0.8 eV. The larger ones among them had had about 50 to 65 starts on PET-MAD, where later ones have 112."], "formation_energy_eV": {"reaction": "Ir(solid) + 7 CH4(g) → Ir(cyclo[C(CHCH3)CHCHCHCH])* + 10 H2(g)", "rev-vdW-DF2": 6.79, "r²SCAN+rVV10": 7.44, "optB88-vdW": 6.91, "RPBE": 8.88, "range": "2.09 eV, 28% of their mean size (0.65 eV without RPBE)", "signs": "agree"}, "in_rev-vdW-DF2": {"bonded": "Ir to 1 Al and 2 Ir; C to 1 Ir (×4)", "bonds_to_the_slab_Å": {"Ir1–Al(s)": [2.38], "Ir1–Ir(s)": [2.55, 2.56], "C9–Ir(s)": [2.21], "C11–Ir(s)": [2.21], "C13–Ir(s)": [2.21], "C15–Ir(s)": [2.22]}, "own_bonds_Å": {"Ir1–C6": 2.09, "C2–C6": 1.51, "Ir1–C8": 2.09, "C6–C8": 1.46, "C8–C9": 1.51, "C9–C11": 1.45, "C11–C13": 1.52, "C8–C15": 1.51, "C13–C15": 1.45}, "bader_charge_e": -0.87, "bader_charges_e": {"Ir1": -0.36, "C2": 0.04, "C6": -0.12, "C8": -0.09, "C9": -0.11, "C11": -0.17, "C13": -0.17, "C15": -0.11}, "work_function_eV": {"clean": 5.22, "with_it": 4.06}, "d_band_centre_of_the_bonded_atoms_when_clean_eV": -1.69, "largest_move_of_a_slab_atom_Å": 0.24, "wavenumbers_cm-1": "79 92 99 134 159 174 192 234 267 309 378 411 458 473 586 611 712 725 803 830 856 864 882 934 959 966 992 1021 1033 1049 1137 1190 1220 1246 1301 1319 1356 1358 1435 1438 2908 2976 2980 3014 3045 3053 3066 3079", "poses_and_their_eV_above_it_on_the_structures_mesh": [["Ir to 1 Al and 2 Ir; C to 1 Ir (×4)", 0.0], ["Ir to 2 Al and 2 Ir; C to 1 Ir", 0.13], ["Ir to 2 Al and 2 Ir; C to 1 Ir (×3)", 0.17], ["Ir to 2 Al and 2 Ir; C to 1 Ir (×2); C to 1 Al and 1 Ir", 0.19], ["Ir to 1 Al and 2 Ir; C to 1 Ir", 0.27]], "structure_Å": "Ir1 0.00 0.00 1.69; C2 0.04 1.45 4.37; H3 -0.55 2.04 5.10; H4 0.73 0.81 4.94; H5 0.65 2.16 3.79; C6 -0.85 0.61 3.49; H7 -1.33 -0.24 4.00; C8 -1.60 1.16 2.37; C9 -1.61 2.63 2.03; H10 -0.89 3.29 2.51; C11 -3.00 3.05 1.91; H12 -3.37 3.97 2.38; C13 -3.86 1.81 1.91; H14 -4.85 1.85 2.38; C15 -2.99 0.66 2.04; H16 -3.34 -0.25 2.52; Al(s) -1.14 0.81 -0.24; Ir(s) -0.15 -1.72 -0.19; Ir(s) 1.58 0.73 -0.19; Ir(s) -2.00 3.22 -0.06; Ir(s) -3.69 0.83 -0.06"}, "run_times": ["a search for a fragment's poses with the learned potential PET-MAD (80 atoms): 782 s on 16 vCPUs (Intel Xeon).", "relaxations with a learned potential, and not DFT (80 atoms): 25 s on one shared H100.", "rev-vdW-DF2 relaxation of a slab, 7 runs (64 to 80 atoms): 18 to 256 s each on 16 vCPUs (AMD EPYC, Intel Xeon).", "rev-vdW-DF2 single point on a slab, with a search for lower electronic states, 3 runs (64 to 80 atoms): 13 to 202 s each on 16 vCPUs (AMD EPYC).", "r²SCAN+rVV10 single point on a slab, with a search for lower electronic states, 2 runs (64 to 80 atoms): 79 to 100 s each on 16 vCPUs (AMD EPYC).", "optB88-vdW single point on a slab, with a search for lower electronic states, 2 runs (64 to 80 atoms): 30 to 41 s each on 16 vCPUs (AMD EPYC).", "RPBE single point on a slab, with a search for lower electronic states, 2 runs (64 to 80 atoms): 19 to 39 s each on 16 vCPUs (AMD EPYC, Intel Xeon).", "rev-vdW-DF2 force constants of an adsorbate by finite differences in the DFT code, 3 runs (80 atoms): 350 to 361 s each on 16 vCPUs (AMD EPYC)."]}